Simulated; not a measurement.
{"material": "ZrNi₂Si₂ on AlN(000-1)", "family": "contacts to nitride semiconductors", "design": {"semiconductor": "AlN", "face": "(000-1)", "contact": "ZrNi2Si2"}, "name": "ZrNi₂Si₂ on AlN(000-1)", "semiconductor": "AlN", "semiconductor_face": "(000-1)", "contact": "ZrNi2Si2", "contact_structure": "relaxed from COD 1530965", "contact_space_group": "I4/mmm", "spin": "none, so any magnetic order is left out", "terminating_element": null, "segregated_element": null, "method": "Periodic cells of alternating semiconductor and contact, each with two interfaces and its own orientation of the contact, which takes the strain. The learned potential PET-MAD chose each cell's endings and arrangement. Our DFT code then relaxed all but the semiconductor's middle in r²SCAN (PAW, 480 eV). A barrier joins r²SCAN's Fermi level to the bulk's HSE06 band edges through the electrostatic potential in that middle, with spin–orbit coupling in the valence edge. It is the named face's, and the interface energy is the mean of that face's and the opposite one's. The interface energy is against the bulk semiconductor and the strained contact, whose strain energy is the learned potential's, at the chemical potentials given, which are in the middle of any range that is left free, and against the pure element for any added atoms. That with no reservoir has each cell at the potentials that favour it least, of those that the two crystals allow. A relaxation has settled once its forces are under 0.12 eV/Å and the next step promises under 0.03 eV, or once they are under 0.35 eV/Å and two steps have gained under 0.03 eV.", "check_against_measurements": {"summary": "This method failed its comparison with measurements on such contacts. Against published electron barriers of 13 contacts on GaN and AlN, it was 1.16 eV off (root mean square), though studies of n-type and p-type layers differ by more than that among themselves. Within one study, the difference between two contacts was 1.00 eV off, which is worse than the 0.42 eV of predicting none. AlGaN₂, BN, most compounds and interface energies are unchecked. That comparison came before the search was made to favour stoichiometric faces, and a rerun of most of its cases was still worse than predicting none. The calculated gaps of GaN and AlN are 3.15 and 5.61 eV, against a measured 3.43 (Liu et al., MRS Proceedings) and 6.02 (Physical Review B 82, 075208, 2010). So these values are this method's, and aren't known to be a real contact's.", "properties": {}}, "notes": ["on this polar face the barrier is rough, as the potential's slope in the semiconductor's middle is followed in a straight line to the face", "every interface is clean and at 0 K; the search lets the outer 3 to 4 Å of each crystal mix, which for a reactive metal can take up most or all of the contact, as that may be only 11 Å thick", "the search is short and can miss the lowest arrangement, and the barriers have no image lowering or band bending", "the k-mesh is shifted to leave out the zone's centre, so states at a band's very edge aren't sampled; a negative barrier means that the Fermi level lies in the band, and its size is rough", "VASP supplied the band edges' small steps from the k-mesh to the true extrema, and the spin–orbit shift", "in choosing the cells, any more or less N than a stoichiometric face has was priced at whichever end of the semiconductor's range of chemical potentials favours it least", "the search could add or remove outer atoms, so the element that meets the contact needn't be the one that usually ends this face"], "electron_barrier_eV": 2.26, "hole_barrier_eV": 3.35, "hse06_band_gap_eV": 5.61, "interface_energy_J_per_m2": 2.08, "interface_energy_with_no_reservoir_J_per_m2": 2.91, "values_are": "means over the cells", "cells_without_a_result": 0, "barrier_standard_error_eV": 0.35, "barrier_standard_error_is": "from these cells' scatter", "chemical_potentials_against_the_elements_eV": {"Al": -1.63, "N": -1.63, "Zr": -1.41, "Ni": -0.71, "Si": -0.71}, "cells": [{"contact_face": "(110)", "contact_strains_percent": [1.4, -3.4], "area_angstrom2": 25.1, "formula": "Al27N27Ni10Si12Zr6", "electron_barrier_eV": 1.91, "hole_barrier_eV": 3.7, "interface_energy_J_per_m2": 1.88, "rough_electron_barrier_at_the_opposite_face_eV": 2.77, "k_mesh": [6, 6, 1], "largest_force_eV_per_angstrom": 0.061, "relaxation_settled": true, "thickest_mixed_layer_angstrom": 0.0, "contact_atoms": 28, "contact_atoms_over_3.6_angstrom_from_the_semiconductors": 20, "structure_from_the_learned_potential": {"lattice_angstrom": [[4.659, 2.69, 0.0], [-4.659, 2.69, 0.0], [-2.936, 0.124, 38.535]], "species": ["Si", "Si", "Zr", "Ni", "Ni", "Zr", "Si", "Si", "Al", "Al", "Al", "N", "N", "N", "Al", "Al", "Al", "N", "N", "N", "Al", "Al", "Al", "N", "N", "N", "Al", "Al", "Al", "N", "N", "N", "Al", "Al", "Al", "N", "N", "N", "Al", "Al", "Al", "N", "N", "N", "Al", "Al", "Al", "N", "N", "N", "Al", "Al", "Al", "N", "N", "N", "Al", "Al", "Al", "N", "N", "N", "Si", "Si", "Zr", "Ni", "Ni", "Zr", "Si", "Si", "Ni", "Ni", "Zr", "Si", "Si", "Ni", "Ni", "Zr", "Si", "Si", "Ni", "Ni"], "cartesian_positions_angstrom": [[1.172, 1.112, -15.545], [0.014, 3.111, -15.542], [2.928, 3.457, -15.415], [0.621, 4.782, -14.162], [-1.741, 3.486, -14.154], [0.559, 2.089, -13.074], [3.552, 2.412, -12.664], [-2.342, 1.829, -12.655], [-1.578, 2.647, -10.277], [4.612, 2.68, -10.28], [1.612, 2.724, -10.222], [1.536, 0.901, -9.722], [-0.003, 3.565, -9.714], [-1.539, 0.9, -9.576], [1.547, 0.896, -7.76], [-0.003, 3.581, -7.758], [-1.547, 0.898, -7.699], [0.012, 5.368, -7.177], [1.544, 2.683, -7.181], [-1.556, 2.703, -7.178], [-1.554, 2.696, -5.262], [0.006, -0.005, -5.262], [1.549, 2.686, -5.264], [1.552, 0.896, -4.685], [-1.552, 0.896, -4.698], [-0.0, 3.584, -4.686], [1.553, 0.897, -2.781], [-1.553, 0.897, -2.781], [0.0, 3.586, -2.781], [-1.553, 2.69, -2.193], [0.0, 0.0, -2.193], [1.553, 2.69, -2.193], [-1.553, 2.69, -0.294], [0.0, 0.0, -0.294], [1.553, 2.69, -0.294], [1.553, 0.897, 0.294], [-1.553, 0.897, 0.294], [0.0, 3.586, 0.294], [1.553, 0.897, 2.193], [-1.553, 0.897, 2.193], [0.0, 3.586, 2.193], [-1.553, 2.69, 2.781], [0.0, 0.0, 2.781], [1.553, 2.69, 2.781], [-1.551, 2.69, 4.67], [0.001, 0.0, 4.668], [1.554, 2.69, 4.668], [1.552, 0.897, 5.283], [-1.553, 0.895, 5.283], [0.002, 3.588, 5.287], [1.55, 0.897, 7.161], [3.105, 3.585, 7.161], [0.003, 3.588, 7.168], [-1.554, 2.689, 7.777], [1.557, 2.686, 7.798], [-0.002, 0.005, 7.798], [-1.529, 2.703, 9.639], [1.539, 2.693, 9.673], [-0.004, 5.365, 9.672], [-3.101, 3.574, 10.288], [0.001, 3.586, 10.284], [-1.56, 0.906, 10.29], [-2.953, 3.304, 12.096], [-1.725, 1.176, 12.097], [-0.016, 3.581, 12.49], [2.318, 2.239, 13.518], [-0.01, 0.891, 13.52], [-2.339, 2.237, 15.01], [0.572, 2.575, 14.982], [-0.594, 4.591, 14.983], [-0.01, 0.892, 16.306], [2.318, 2.237, 16.308], [-0.011, 3.581, 17.663], [-1.766, 1.244, 17.659], [-2.914, 3.23, 17.658], [2.32, 2.235, 19.001], [-0.011, 0.89, 19.002], [-2.341, 2.235, 20.329], [0.561, 2.591, 20.344], [-0.584, 4.571, 20.345], [-0.01, 0.888, 21.673], [2.318, 2.236, 21.676]]}, "structure_relaxed_in_r2scan": {"lattice_angstrom": [[4.659, 2.69, 0.0], [-4.659, 2.69, 0.0], [-3.096, 0.002, 38.605]], "species": ["Si", "Si", "Zr", "Ni", "Ni", "Zr", "Si", "Si", "Al", "Al", "Al", "N", "N", "N", "Al", "Al", "Al", "N", "N", "N", "Al", "Al", "Al", "N", "N", "N", "Al", "Al", "Al", "N", "N", "N", "Al", "Al", "Al", "N", "N", "N", "Al", "Al", "Al", "N", "N", "N", "Al", "Al", "Al", "N", "N", "N", "Al", "Al", "Al", "N", "N", "N", "Al", "Al", "Al", "N", "N", "N", "Si", "Si", "Zr", "Ni", "Ni", "Zr", "Si", "Si", "Ni", "Ni", "Zr", "Si", "Si", "Ni", "Ni", "Zr", "Si", "Si", "Ni", "Ni"], "cartesian_positions_angstrom": [[1.346, 1.226, -15.58], [0.183, 3.241, -15.582], [3.098, 3.585, -15.483], [0.796, 4.909, -14.178], [-1.56, 3.606, -14.178], [0.734, 2.213, -13.125], [3.699, 2.538, -12.716], [-2.146, 1.935, -12.722], [-1.587, 2.629, -10.296], [4.59, 2.683, -10.294], [1.582, 2.702, -10.26], [1.525, 0.879, -9.71], [-0.025, 3.565, -9.707], [-1.566, 0.886, -9.584], [1.533, 0.881, -7.783], [-0.021, 3.572, -7.782], [-1.567, 0.886, -7.726], [-0.007, 5.36, -7.168], [1.527, 2.672, -7.174], [-1.571, 2.69, -7.167], [-1.563, 2.689, -5.271], [-0.005, -0.01, -5.271], [1.538, 2.679, -5.274], [1.544, 0.89, -4.674], [-1.562, 0.89, -4.685], [-0.008, 3.58, -4.674], [1.553, 0.897, -2.781], [-1.553, 0.897, -2.781], [0.0, 3.586, -2.781], [-1.553, 2.69, -2.193], [0.0, 0.0, -2.193], [1.553, 2.69, -2.193], [-1.553, 2.69, -0.294], [0.0, 0.0, -0.294], [1.553, 2.69, -0.294], [1.553, 0.897, 0.294], [-1.553, 0.897, 0.294], [0.0, 3.586, 0.294], [1.553, 0.897, 2.193], [-1.553, 0.897, 2.193], [0.0, 3.586, 2.193], [-1.553, 2.69, 2.781], [0.0, 0.0, 2.781], [1.553, 2.69, 2.781], [-1.552, 2.691, 4.68], [0.0, 0.0, 4.678], [1.553, 2.691, 4.678], [1.552, 0.898, 5.272], [-1.552, 0.896, 5.272], [0.002, 3.588, 5.275], [1.552, 0.899, 7.168], [3.106, 3.587, 7.168], [0.004, 3.59, 7.174], [-1.552, 2.691, 7.755], [1.556, 2.688, 7.77], [-0.001, 0.006, 7.771], [-1.528, 2.706, 9.648], [1.546, 2.697, 9.673], [0.001, 5.372, 9.673], [-3.1, 3.585, 10.24], [0.007, 3.592, 10.248], [-1.553, 0.906, 10.241], [-2.937, 3.29, 12.062], [-1.73, 1.192, 12.062], [-0.016, 3.578, 12.478], [2.321, 2.24, 13.47], [-0.008, 0.892, 13.469], [-2.337, 2.234, 15.064], [0.578, 2.57, 14.963], [-0.593, 4.596, 14.963], [-0.006, 0.894, 16.294], [2.323, 2.236, 16.299], [-0.006, 3.582, 17.656], [-1.753, 1.234, 17.665], [-2.915, 3.239, 17.664], [2.325, 2.237, 19.018], [-0.003, 0.89, 19.025], [-2.331, 2.236, 20.335], [0.57, 2.59, 20.356], [-0.58, 4.574, 20.357], [-0.002, 0.892, 21.689], [2.324, 2.238, 21.694]]}}, {"contact_face": "(001)", "contact_strains_percent": [1.4, -2.4], "area_angstrom2": 41.8, "formula": "Al45N45Ni18Si21Zr12", "electron_barrier_eV": 2.61, "hole_barrier_eV": 3.0, "interface_energy_J_per_m2": 2.27, "rough_electron_barrier_at_the_opposite_face_eV": 2.48, "k_mesh": [6, 4, 1], "largest_force_eV_per_angstrom": 0.102, "relaxation_settled": true, "thickest_mixed_layer_angstrom": 0.0, "contact_atoms": 51, "contact_atoms_over_3.6_angstrom_from_the_semiconductors": 40, "structure_from_the_learned_potential": {"lattice_angstrom": [[4.659, 2.69, 0.0], [-6.212, 5.38, 0.0], [3.664, -1.018, 40.25]], "species": ["Si", "Si", "Si", "Zr", "Zr", "Zr", "Si", "Si", "Si", "Al", "Al", "Al", "Al", "Al", "N", "N", "N", "N", "N", "Al", "Al", "Al", "Al", "Al", "N", "N", "N", "N", "N", "Al", "Al", "Al", "Al", "Al", "N", "N", "N", "N", "N", "Al", "Al", "Al", "Al", "Al", "N", "N", "N", "N", "N", "Al", "Al", "Al", "Al", "Al", "N", "N", "N", "N", "N", "Al", "Al", "Al", "Al", "Al", "N", "N", "N", "N", "N", "Al", "Al", "Al", "Al", "Al", "N", "N", "N", "N", "N", "Al", "Al", "Al", "Al", "Al", "N", "N", "N", "N", "N", "Al", "Al", "Al", "Al", "Al", "N", "N", "N", "N", "N", "Zr", "Zr", "Zr", "Si", "Si", "Si", "Ni", "Ni", "Ni", "Ni", "Ni", "Ni", "Si", "Si", "Si", "Zr", "Zr", "Zr", "Si", "Si", "Si", "Ni", "Ni", "Ni", "Ni", "Ni", "Ni", "Si", "Si", "Si", "Zr", "Zr", "Zr", "Si", "Si", "Si", "Ni", "Ni", "Ni", "Ni", "Ni", "Ni"], "cartesian_positions_angstrom": [[-0.735, 2.702, -14.8], [0.308, 6.288, -14.786], [2.918, 1.818, -14.742], [0.582, 0.476, -13.702], [-2.011, 4.938, -13.664], [1.601, 4.059, -13.653], [-0.696, 2.666, -12.531], [0.314, 6.373, -12.508], [3.08, 1.888, -12.42], [-3.129, 5.395, -10.321], [-1.603, 8.033, -10.316], [1.568, 2.67, -10.297], [0.018, 5.403, -10.195], [-1.523, 2.695, -10.166], [1.506, 0.871, -9.716], [-1.57, 6.261, -9.659], [-3.073, 3.613, -9.655], [0.047, 3.605, -9.653], [3.098, 3.581, -9.646], [-4.673, 6.268, -7.763], [-1.564, 6.276, -7.738], [3.105, 3.576, -7.73], [-3.098, 3.603, -7.73], [0.02, 3.59, -7.725], [-1.545, 2.692, -7.186], [0.003, 5.387, -7.184], [1.556, 2.675, -7.176], [-3.117, 5.388, -7.176], [-1.554, 8.066, -7.175], [-3.109, 5.383, -5.261], [-1.551, 2.69, -5.262], [0.001, 5.382, -5.262], [0.002, -0.0, -5.26], [1.555, 2.684, -5.26], [1.551, 0.895, -4.685], [-3.105, 3.587, -4.693], [-1.553, 6.275, -4.691], [3.106, 3.586, -4.692], [0.002, 3.586, -4.693], [1.553, 0.897, -2.781], [-3.106, 3.586, -2.781], [-1.553, 6.276, -2.781], [3.106, 3.586, -2.781], [0.0, 3.586, -2.781], [-3.106, 5.38, -2.193], [-1.553, 2.69, -2.193], [0.0, 5.38, -2.193], [0.0, 0.0, -2.193], [1.553, 2.69, -2.193], [-3.106, 5.38, -0.294], [-1.553, 2.69, -0.294], [0.0, 5.38, -0.294], [0.0, 0.0, -0.294], [1.553, 2.69, -0.294], [1.553, 0.897, 0.294], [-3.106, 3.586, 0.294], [-1.553, 6.276, 0.294], [3.106, 3.586, 0.294], [0.0, 3.586, 0.294], [1.553, 0.897, 2.193], [-3.106, 3.586, 2.193], [-1.553, 6.276, 2.193], [3.106, 3.586, 2.193], [0.0, 3.586, 2.193], [-3.106, 5.38, 2.781], [-1.553, 2.69, 2.781], [0.0, 5.38, 2.781], [0.0, 0.0, 2.781], [1.553, 2.69, 2.781], [-3.106, 5.384, 4.672], [-1.555, 2.686, 4.672], [-0.004, 5.379, 4.672], [0.007, 0.003, 4.671], [1.557, 2.687, 4.672], [1.556, 0.898, 5.298], [-3.111, 3.589, 5.272], [-1.556, 6.284, 5.282], [3.111, 3.579, 5.282], [0.0, 3.58, 5.272], [-3.122, 3.59, 7.15], [-0.005, 3.571, 7.151], [-1.559, 6.296, 7.167], [3.12, 3.571, 7.167], [1.567, 0.904, 7.191], [-1.576, 2.676, 7.742], [-0.023, 5.366, 7.742], [-3.088, 5.375, 7.798], [1.558, 2.706, 7.799], [-6.187, 5.394, 7.825], [-1.659, 2.64, 9.591], [-0.095, 5.311, 9.592], [-3.057, 5.353, 9.689], [1.556, 2.744, 9.691], [-6.098, 5.445, 9.739], [-3.215, 3.52, 10.255], [-0.111, 3.524, 10.256], [-4.508, 6.362, 10.345], [-1.525, 6.327, 10.378], [3.166, 3.587, 10.378], [-3.125, 7.156, 12.08], [-0.607, 2.589, 12.213], [0.388, 6.245, 12.214], [1.644, 3.954, 13.199], [-1.961, 4.82, 13.201], [-5.583, 5.738, 13.234], [-3.771, 5.283, 14.503], [1.141, 2.154, 14.502], [3.455, 3.48, 14.518], [-1.466, 6.623, 14.518], [-0.154, 4.39, 14.527], [-2.482, 3.042, 14.526], [-3.27, 7.073, 15.796], [0.356, 6.188, 15.784], [-0.67, 2.585, 15.784], [1.649, 3.937, 16.943], [-5.598, 5.728, 16.939], [-1.973, 4.832, 16.943], [-3.269, 7.071, 18.111], [0.356, 6.178, 18.105], [-0.678, 2.588, 18.105], [3.463, 3.486, 19.368], [-3.783, 5.277, 19.371], [-0.16, 4.383, 19.366], [1.132, 2.142, 19.371], [-1.454, 6.623, 19.369], [-2.489, 3.039, 19.368], [1.652, 3.935, 20.629], [-5.596, 5.727, 20.629], [-1.97, 4.831, 20.633], [0.356, 6.175, 21.784], [-0.68, 2.59, 21.785], [-3.267, 7.071, 21.786], [1.648, 3.934, 22.948], [-5.599, 5.722, 22.947], [-1.967, 4.832, 22.955], [-2.493, 3.036, 24.214], [1.124, 2.14, 24.207], [-1.445, 6.623, 24.232], [-0.155, 4.388, 24.232], [3.46, 3.479, 24.214], [-3.788, 5.269, 24.21]]}, "structure_relaxed_in_r2scan": {"lattice_angstrom": [[4.659, 2.69, 0.0], [-6.212, 5.38, 0.0], [3.825, -0.898, 40.258]], "species": ["Si", "Si", "Si", "Zr", "Zr", "Zr", "Si", "Si", "Si", "Al", "Al", "Al", "Al", "Al", "N", "N", "N", "N", "N", "Al", "Al", "Al", "Al", "Al", "N", "N", "N", "N", "N", "Al", "Al", "Al", "Al", "Al", "N", "N", "N", "N", "N", "Al", "Al", "Al", "Al", "Al", "N", "N", "N", "N", "N", "Al", "Al", "Al", "Al", "Al", "N", "N", "N", "N", "N", "Al", "Al", "Al", "Al", "Al", "N", "N", "N", "N", "N", "Al", "Al", "Al", "Al", "Al", "N", "N", "N", "N", "N", "Al", "Al", "Al", "Al", "Al", "N", "N", "N", "N", "N", "Al", "Al", "Al", "Al", "Al", "N", "N", "N", "N", "N", "Zr", "Zr", "Zr", "Si", "Si", "Si", "Ni", "Ni", "Ni", "Ni", "Ni", "Ni", "Si", "Si", "Si", "Zr", "Zr", "Zr", "Si", "Si", "Si", "Ni", "Ni", "Ni", "Ni", "Ni", "Ni", "Si", "Si", "Si", "Zr", "Zr", "Zr", "Si", "Si", "Si", "Ni", "Ni", "Ni", "Ni", "Ni", "Ni"], "cartesian_positions_angstrom": [[-0.883, 2.592, -14.846], [0.166, 6.17, -14.83], [2.768, 1.704, -14.77], [0.436, 0.36, -13.75], [-2.155, 4.832, -13.733], [1.461, 3.941, -13.723], [-0.841, 2.535, -12.556], [0.17, 6.264, -12.533], [3.0, 1.825, -12.405], [-3.12, 5.416, -10.324], [-1.596, 8.044, -10.333], [1.59, 2.665, -10.304], [0.019, 5.417, -10.209], [-1.518, 2.693, -10.195], [1.509, 0.872, -9.691], [-1.562, 6.272, -9.648], [-3.066, 3.624, -9.662], [0.056, 3.609, -9.67], [3.107, 3.588, -9.638], [-4.669, 6.27, -7.775], [-1.558, 6.282, -7.755], [3.112, 3.582, -7.75], [-3.089, 3.608, -7.756], [0.027, 3.595, -7.758], [-1.538, 2.698, -7.18], [0.011, 5.39, -7.18], [1.56, 2.682, -7.17], [-3.111, 5.391, -7.168], [-1.551, 8.069, -7.162], [-3.106, 5.385, -5.268], [-1.547, 2.694, -5.273], [0.004, 5.383, -5.274], [0.004, 0.002, -5.266], [1.557, 2.687, -5.27], [1.554, 0.898, -4.676], [-3.102, 3.589, -4.685], [-1.55, 6.276, -4.682], [3.108, 3.59, -4.683], [0.004, 3.589, -4.684], [1.553, 0.897, -2.781], [-3.106, 3.586, -2.781], [-1.553, 6.276, -2.781], [3.106, 3.586, -2.781], [0.0, 3.586, -2.781], [-3.106, 5.38, -2.193], [-1.553, 2.69, -2.193], [0.0, 5.38, -2.193], [0.0, 0.0, -2.193], [1.553, 2.69, -2.193], [-3.106, 5.38, -0.294], [-1.553, 2.69, -0.294], [0.0, 5.38, -0.294], [0.0, 0.0, -0.294], [1.553, 2.69, -0.294], [1.553, 0.897, 0.294], [-3.106, 3.586, 0.294], [-1.553, 6.276, 0.294], [3.106, 3.586, 0.294], [0.0, 3.586, 0.294], [1.553, 0.897, 2.193], [-3.106, 3.586, 2.193], [-1.553, 6.276, 2.193], [3.106, 3.586, 2.193], [0.0, 3.586, 2.193], [-3.106, 5.38, 2.781], [-1.553, 2.69, 2.781], [0.0, 5.38, 2.781], [0.0, 0.0, 2.781], [1.553, 2.69, 2.781], [-3.108, 5.383, 4.682], [-1.557, 2.686, 4.682], [-0.006, 5.378, 4.682], [0.004, 0.002, 4.681], [1.554, 2.686, 4.682], [1.555, 0.898, 5.285], [-3.112, 3.588, 5.262], [-1.557, 6.282, 5.271], [3.109, 3.58, 5.27], [-0.002, 3.58, 5.263], [-3.125, 3.587, 7.159], [-0.009, 3.57, 7.159], [-1.561, 6.293, 7.172], [3.117, 3.571, 7.172], [1.564, 0.903, 7.197], [-1.579, 2.675, 7.723], [-0.025, 5.365, 7.724], [-3.091, 5.373, 7.772], [1.555, 2.706, 7.771], [-6.192, 5.392, 7.798], [-1.652, 2.645, 9.596], [-0.089, 5.316, 9.597], [-3.063, 5.354, 9.684], [1.554, 2.741, 9.683], [-6.114, 5.436, 9.736], [-3.209, 3.528, 10.22], [-0.102, 3.526, 10.217], [-4.528, 6.353, 10.293], [-1.529, 6.321, 10.331], [3.159, 3.585, 10.332], [-3.16, 7.138, 12.108], [-0.577, 2.602, 12.226], [0.42, 6.256, 12.232], [1.668, 3.953, 13.185], [-1.952, 4.842, 13.192], [-5.579, 5.74, 13.227], [-3.775, 5.289, 14.516], [1.147, 2.148, 14.506], [3.455, 3.483, 14.522], [-1.463, 6.624, 14.514], [-0.143, 4.392, 14.517], [-2.474, 3.05, 14.509], [-3.26, 7.078, 15.778], [0.365, 6.189, 15.758], [-0.663, 2.593, 15.759], [1.659, 3.939, 16.925], [-5.592, 5.73, 16.932], [-1.965, 4.835, 16.922], [-3.257, 7.077, 18.097], [0.371, 6.184, 18.089], [-0.665, 2.596, 18.088], [3.478, 3.493, 19.351], [-3.768, 5.284, 19.356], [-0.146, 4.39, 19.345], [1.146, 2.15, 19.352], [-1.44, 6.63, 19.348], [-2.475, 3.047, 19.347], [1.664, 3.943, 20.598], [-5.583, 5.734, 20.598], [-1.953, 4.836, 20.603], [0.371, 6.181, 21.745], [-0.667, 2.595, 21.748], [-3.26, 7.075, 21.748], [1.66, 3.942, 22.931], [-5.585, 5.726, 22.93], [-1.955, 4.835, 22.939], [-2.483, 3.041, 24.19], [1.138, 2.143, 24.172], [-1.433, 6.627, 24.198], [-0.143, 4.393, 24.196], [3.472, 3.487, 24.171], [-3.776, 5.273, 24.18]]}}], "notes_on_the_results": {"notes": ["the search could add or remove atoms at the chemical potentials given, as if from a reservoir, and the interface energy includes what that gained; had the two crystals been their only source, with pure elements left over, the same cells would give 2.91 J/m², or less if those elements reacted in turn"]}, "run_times": ["structure search with the learned potential PET-MAD, 2 runs (82 to 141 atoms): 411 to 564 s each on 16 vCPUs (AMD EPYC).", "r²SCAN relaxation in our DFT code, 2 runs (82 to 141 atoms): 82 to 321 s each on 16 vCPUs (AMD EPYC, Intel Xeon).", "r²SCAN single point in our DFT code (82 atoms): 540 s on 16 vCPUs (Intel Xeon).", "r²SCAN single point in our DFT code (141 atoms): 246 s on 16 vCPUs (Intel Xeon)."]}